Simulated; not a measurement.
{"formula": "In2SiSe3", "space_group": "P-1", "property": "spin–orbit splittings at the band edges", "method": {"name": "r²SCAN with spin–orbit coupling", "program": "dft", "known_error": "In our tests on 11 semiconductors with no atom heavier than tellurium, r²SCAN's split-off energies were typically 5% under the measured ones (in Carrier and Wei, arXiv:cond-mat/0403409), while its gaps are usually too narrow, and its spin splittings have had only one test against measurement (Sakano et al., arXiv:1205.3005)."}, "notes": ["The bands, and so the gap, were made self-consistent with spin–orbit coupling, with no atom moved.", "The crystal has an inversion, which with time reversal keeps every level twofold, so no band's spins are split.", "Coordinates of k are in the reciprocal axes of the conventional cell."], "caution": "The crystal's structure or ground state is in some doubt; see the notes after the results.", "values": {"r²SCAN_gap_without_the_coupling_eV": 0.71, "r²SCAN_gap_with_the_coupling_eV": 0.7, "valence_top_at": "near k = (0.47, −0.51, 0.04)", "conduction_bottom_at": "near k = (0.35, −0.58, 0.25)", "valence_spin_splitting_meV": 0, "valence_spin_splitting_coefficient_α_eV_Å": 0, "conduction_spin_splitting_meV": 0, "conduction_spin_splitting_coefficient_α_eV_Å": 0}, "structure": {"cell": {"a": 6.634, "b": 6.915, "c": 8.846, "alpha": 108.19, "beta": 94, "gamma": 117.41}, "sites": [["In", "2i", 0.0969, 0.3613, 0.1745], ["In", "2i", 0.3777, 0.263, 0.5645], ["Si", "2i", 0.4561, 0.0332, 0.1708], ["Se", "2i", 0.1023, 0.9493, 0.2184], ["Se", "2i", 0.2632, 0.8162, 0.6001], ["Se", "2i", 0.4302, 0.711, 0.966]], "relaxed_in": "r²SCAN+rVV10", "starting_structure": "a guess, made by putting other elements into another crystal's structure, and relaxing or resizing it with learned potentials"}, "ground_state": {"method": "r²SCAN+rVV10", "program": "dft", "energy_above_hull_meV_per_atom": 149, "magnetic_order": "none"}, "notes_on_the_results": {"notes": ["Without the coupling, neither edge is a threefold level that lies clear of the other bands, so no split-off energy is given.", "The remaining notes are on the crystal's structure and ground state.", "At its size, the gap in r²SCAN+rVV10 is typically 20 to 40% too narrow, by our tests, and can be under half the real one."]}, "run_times": {"this_property": ["r²SCAN single point (12 atoms, 32 k-points): 14 s on 4 vCPUs (AMD EPYC).", "r²SCAN single point (12 atoms, 140 k-points): 13 s on 16 vCPUs (AMD EPYC).", "r²SCAN single point with band energies, 4 runs (12 atoms, 80 k-points): from 11 s (bands at 45 k-points) to 21 s (bands at 198 k-points) on 16 vCPUs (AMD EPYC), summing to 55 s.", "r²SCAN+SOC single point with band energies (12 atoms, 48 k-points, with a search for the band edges over many further k-points): 37 s on 16 vCPUs (AMD EPYC).", "Together these used 29 vCPU-minutes."]}}